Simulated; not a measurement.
{"formula": "Na2Mn2VTe6", "space_group": "C2/m", "property": "magnetic ground state among collinear orders", "method": {"name": "r²SCAN+rVV10", "program": "dft", "known_error": "On metals of V to Ni other than oxides and halides in our tests, it told rightly whether a magnet has a net moment or is an antiferromagnet in 82 of 96, made strong magnets' net moments 14% too large on average, and gave moments to 13 of 22 that have no magnetic order. Its competing phases and elements may have used any of our builds. Put on one zero, their energies agreed within 0.13 meV per atom in nine of ten, but about one magnetic run in fifty ended in another state."}, "notes": ["The moments are spins alone, and a site's is that within a sphere whose radius is about 0.4 of its atom's shortest bond.", "A label such as Te1 counts that element's sites, in the structure's order.", "The values with spin–orbit coupling rest on a further run, with no atom moved and the spins started along c. All the others leave it out.", "The polarisation is averaged over about 0.1 eV.", "Moments that are too large can reverse the polarisation's sign, as they do in iron.", "In our tests, without rVV10, r²SCAN made most magnetic metals' net moments too large, a few by over half. A weak moment can be several times too large, and even a large one may not be real."], "caution": "Some of these results are doubtful; see the notes after them.", "structure": {"cell": {"a": 6.909, "b": 11.896, "c": 7.807, "beta": 107.69}, "sites": [["Na", "4g", 0, 0.1681, 0], ["Mn", "4h", 0, 0.3326, 0.5], ["V", "2c", 0, 0, 0.5], ["Te", "4i", 0.266, 0, 0.293], ["Te", "8j", 0.2373, 0.1663, 0.7053]], "relaxed_in": "r²SCAN+rVV10", "starting_structure": "a calculated one from the Alexandria database"}, "values": {"magnetic_order": "ferromagnetic", "kind_of_order_is_decided_in_this_method": true, "net_moment_μB_per_formula_unit": 9.06, "magnetisation_T": 0.35, "site_moments_μB": {"Mn": 3.89, "V": 2.16, "Te1": -0.14, "Te2": -0.17}, "spin_polarisation_at_fermi_level_percent": 88, "with_spin_orbit": {"sizes_of_spin_moments_μB": {"Mn": 3.89, "V": 2.17, "Te": 0.15}, "net_spin_moment_μB_per_formula_unit": 9.19}, "without_it_on_the_same_k_points": {"sizes_of_spin_moments_μB": {"Mn": 3.89, "V": 2.17, "Te": 0.16}, "net_spin_moment_μB_per_formula_unit": 9.14}, "list_of_orders": [{"order": "parallel spins", "energy_meV_per_magnetic_atom": 0}, {"order": "spins opposed in none of the Mn–V pairs at 3.96 Å, none of the Mn–Mn pairs at 3.98 Å and all at 7.77 Å", "energy_meV_per_magnetic_atom": 7.6}, {"order": "spins opposed in none of the Mn–V pairs at 3.96 Å, 2/3 of the Mn–Mn pairs at 3.98 Å and half at 7.77 Å", "energy_meV_per_magnetic_atom": 46}, {"order": "spins opposed in all of the Mn–V pairs at 3.96 Å, 2/3 of the Mn–Mn pairs at 3.98 Å and all at 7.77 Å", "energy_meV_per_magnetic_atom": 64}, {"order": "Mn opposed to V (spins opposed in all of the Mn–V pairs at 3.96 Å, none of the Mn–Mn pairs at 3.98 Å and none at 7.77 Å)", "energy_meV_per_magnetic_atom": 104}]}, "ground_state": {"method": "r²SCAN+rVV10", "program": "dft", "energy_above_hull_meV_per_atom": 47}, "notes_on_the_results": {"notes": ["By their coarse meshes of k-points, the list's energies can be several meV off.", "This is the lowest state found from 13 collinear starts. The list's distances and energies, per Mn or V atom, are from rougher runs with fewer k-points, on the structure relaxed from parallel spins. With the full k-points, and relaxed only where that promised a gain, the best other state lies 6.2 meV per Mn or V atom higher. The list leaves out further states, from +66 up.", "It isn't a half-metal: the minority spin has a gap of 0.88 eV, but the Fermi level lies 0.07 eV below it."]}}